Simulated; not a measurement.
{"formula": "KY(SeO4)2", "space_group": "C2/m", "property": "Bader charges", "method": {"name": "r²SCAN, with Bader's analysis of the density", "program": "our DFT code", "known_error": "In our tests on over 100 crystals, our DFT code's and VASP's mean charges of an element differed by 0.01 e in the median, and by about 0.3 e at most, in perchlorates, where our DFT code's match a calculation with all the electrons."}, "notes": ["Sites are numbered by element in the order of the structure's list, and are given only where an element's atoms differ by 0.05 e or more.", "A Bader charge is not an oxidation state: in a salt it's usually smaller, and in an alloy it also counts how the atoms share the space.", "Our own script averages the atoms' charges, and gives any maximum of the density on a bond between two like atoms of a non-metal or metalloid to those atoms.", "The remaining notes are on the crystal's structure and ground state.", "The gap in r²SCAN is typically 20 to 30% too narrow, by our tests."], "caution": "The crystal's structure or ground state is in some doubt; see the notes after the results.", "values": {"mean_charges_e": {"K": 0.91, "Y": 2.36, "Se": 3.02, "O": -1.16}, "charges_of_unlike_sites_e": {"O1": -1.19, "O2": -1.08, "O3": -1.19}, "mean_basin_volumes_Å3": {"K": 21.2, "Y": 12.7, "Se": 8.5, "O": 18.5}}, "structure": {"cell": {"a": 8.899, "b": 5.733, "c": 8.191, "beta": 93.12}, "sites": [["K", "2a", 0, 0, 0], ["Y", "2c", 0, 0, 0.5], ["Se", "4i", 0.3708, 0, 0.7247], ["O", "4i", 0.2439, 0, 0.5705], ["O", "4i", 0.3024, 0, 0.9029], ["O", "8j", 0.0232, 0.2661, 0.2984]], "relaxed_in": "r²SCAN", "starting_structure": "a calculated one from the Alexandria database"}, "ground_state": {"method": "r²SCAN", "program": "our DFT code", "energy_above_hull_meV_per_atom": 16, "magnetic_order": "none"}, "notes_on_the_results": {"notes": ["The basins leave out 5% of the cell, where the density is under 0.001 electrons per bohr³.", "The remaining notes are on the crystal's structure and ground state.", "The crystal lies 16 meV per atom above another structure of this formula, one built by analogy with a form of KNdS₂O₈, in space group P-1."]}, "run_times": {"this_property": ["Our DFT code, r²SCAN single point with Bader charges (12 atoms, 196 k-points): 24 s on 4 vCPUs (Intel Xeon)."]}}